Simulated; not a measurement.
{"formula": "RbVCl2F", "space_group": "P4/mmm", "property": "refractive index and optical absorption", "method": {"name": "r²SCAN+U by independent particles, moved to HSE06's gap, without excitons, local fields, phonons or spin–orbit coupling", "program": "dft", "known_error": "We have no test on magnets, and in our tests on 54 other crystals with direct gaps over 1.2 eV, it missed the refractive index measured below the gap by 3% on average."}, "notes": ["In a magnet one shift for all transitions is crude, and those within an ion's own shell, which colour many such crystals, are missing.", "The onsets share the error of HSE06's gap. In our tests on 44 magnetic insulators of 3d metals, HSE06 missed the measured gap, mostly an edge of absorption, by 0.7 eV on average, and was usually too wide.", "The remaining notes are on the crystal's structure and ground state.", "In our tests on five chlorides and bromides, the gap in r²SCAN with a U was up to 1.5 eV too narrow. We have tested no fluoride, whose gap may be several eV too narrow.", "r²SCAN+U can choose the wrong magnetic order, or give one to a crystal that really has none."], "values": {"refractive_index_at_long_wavelengths": 1.69, "electronic_permittivity": 2.85, "refractive_index_at_589_nm": 1.71, "refractive_index_at_589_nm_by_polarisation": {"across c": 1.74, "along c": 1.65}, "birefringence_at_long_wavelengths": 0.08, "birefringence_at_589_nm": 0.087, "abbe_number": 48, "onset_of_direct_absorption_at_1_per_μm_eV": 5.71, "onset_above_band_gap_eV": 1.87, "onset_of_direct_absorption_at_10_per_μm_eV": 5.76, "direct_absorption_at_589_nm_per_μm": 0, "efficiency_of_an_ideal_solar_cell_0.5_μm_thick_by_direct_absorption_percent": 0.0}, "structure": {"cell": {"a": 5.11, "c": 4.141}, "sites": [["Rb", "1a", 0, 0, 0], ["V", "1d", 0.5, 0.5, 0.5], ["Cl", "2e", 0, 0.5, 0.5], ["F", "1c", 0.5, 0.5, 0]], "relaxed_in": "r²SCAN+U (U = 1 eV on V)", "starting_structure": "a calculated one from the Alexandria database"}, "ground_state": {"method": "r²SCAN+U", "program": "dft", "energy_above_hull_meV_per_atom": 52, "magnetic_order": "antiferromagnetic"}, "notes_on_the_results": {"notes": ["Every transition is moved up by 1.14 eV, which makes the least direct gap 3.84 eV, as in HSE06. That is also its band gap.", "The transition across r²SCAN+U's least direct gap is forbidden or nearly so: its Kane energy 2|p|²/m is under 0.01 eV. No transition at that point up to 3.0 eV higher has a mean Kane energy of 1 eV.", "Direct absorption that is under 1 per μm, but can still matter in a thick piece, begins at the least direct gap of 3.84 eV.", "Some polarisation reaches 1 per μm at 5.41 eV, and at 5.72 eV all of them do, a spread of 0.31 eV. By axis, it is first reached at 5.72 eV across c and 5.41 eV along c. In between, the strongest absorption falls back to 1.4 per μm, at 5.58 eV.", "Up to 11 eV, the mean ε₂, smoothed by 0.1 eV, has peaks of 1.4 at 5.9 eV, 3.2 at 9.1 eV and 4.0 at 10.7 eV."]}, "run_times": {"this_property": ["HSE06 single point with band energies (10 atoms, 32 k-points, bands at 1 k-point, spin-polarised): 19 s on 16 vCPUs (Intel Xeon).", "r²SCAN+U single point with independent-particle optics (10 atoms, 192 k-points, 48-point k-mesh for the optics, 95 bands, k·p interpolation between the k-points, spin-polarised): 88 s on 4 vCPUs (Intel Xeon).", "r²SCAN+U single point with independent-particle optics (10 atoms, 192 k-points, 1 k-point for the optics, 30 empty bands, spin-polarised): 35 s on 4 vCPUs (Intel Xeon).", "Together these used 13 vCPU-minutes."]}}